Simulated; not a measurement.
{"formula": "Ca3(AsO4)2", "space_group": "R-3m", "property": "Seebeck coefficient against doping and temperature", "of": {"carriers": "electrons"}, "method": {"name": "Boltzmann equation at a constant relaxation time, on r²SCAN's bands with spin–orbit coupling", "program": "The DFT code and BoltzTraP2 26.3.1", "known_error": "In our only tests with gaps over 1 eV in r²SCAN, on three oxides and TiCoSb, whose gaps reach 2.2 eV, it fell short of all 14 measured coefficients, typically by a third."}, "notes": ["BoltzTraP2 interpolated the bands from 107 k-points that symmetry leaves distinct, and misses further points near the edges by about 1 meV.", "Each mass is that of one parabolic band with as many electrons and the same conductivity or Seebeck coefficient.", "The values without an axis are for grains of all orientations side by side.", "While one sign of carrier conducts, the coefficient depends on how the relaxation time changes with energy, and not on its length. The second set of values has scattering in proportion to the density of states, which in doped crystals missed measurements by more, nearly always falling short, and sometimes had the wrong sign.", "The highest power factor is sought among the dopings of 10¹⁷ to 10²¹ per cm³ that give the coefficient the carriers' own sign, and leave the Fermi level within 0.5 eV of the gap.", "Doping only moves the Fermi level in the static crystal's bands, which is crude at 10²¹ per cm³. Phonon drag and polarons are left out, and whether the crystal can be so doped or so heated isn't calculated.", "The remaining notes are on the crystal's structure and ground state.", "The gap in r²SCAN is typically 20 to 30% too narrow, by our tests."], "caution": "Some of these results are doubtful; see the notes after them.", "structure": {"cell": {"a": 5.479, "c": 18.813}, "sites": [["Ca", "3a", 0, 0, 0], ["Ca", "6c", 0, 0, 0.1986], ["As", "6c", 0, 0, 0.4044], ["O", "6c", 0, 0, 0.3158], ["O", "18h", 0.1649, 0.8351, 0.1003]], "relaxed_in": "r²SCAN", "starting_structure": "a guess, made by putting other elements into another crystal's structure, and relaxing or resizing it with learned potentials"}, "values": {"net_doping_per_cm3": [1e+18, 1e+19, 1e+20, 1e+21], "seebeck_coefficient_microvolt_per_K": {"300 K": [-390, -201, -63, null], "600 K": [-481, -286, -116, null], "900 K": [-535, -338, -157, null]}, "seebeck_coefficient_with_scattering_by_density_of_states_microvolt_per_K": {"300 K": [-340, -158, -38, null], "600 K": [-431, -238, -77, null], "900 K": [-482, -287, -111, null]}, "seebeck_coefficient_by_axis_microvolt_per_K": {"a": {"300 K": [-390, -201, -63, null], "600 K": [-481, -286, -116, null], "900 K": [-535, -338, -157, null]}, "c": {"300 K": [-390, -201, -63, null], "600 K": [-481, -286, -115, null], "900 K": [-535, -338, -156, null]}}, "conductivity_over_relaxation_time_1e18_per_ohm_m_s": {"300 K": [0.061, 0.61, 5.7, null], "600 K": [0.059, 0.59, 5.6, null], "900 K": [0.057, 0.57, 5.4, null]}, "conductivity_over_relaxation_time_by_axis_1e18_per_ohm_m_s": {"a": {"300 K": [0.065, 0.64, 6.0, null], "600 K": [0.062, 0.62, 5.9, null], "900 K": [0.06, 0.59, 5.7, null]}, "c": {"300 K": [0.055, 0.55, 5.2, null], "600 K": [0.053, 0.53, 5.0, null], "900 K": [0.051, 0.51, 4.9, null]}}, "fermi_level_above_the_conduction_band_bottom_eV": {"300 K": [-0.05, 0.02, 0.17, null], "600 K": [-0.16, -0.03, 0.15, null], "900 K": [-0.29, -0.1, 0.13, null]}, "conductivity_mass_in_electron_masses": {"300 K": [0.46, 0.46, 0.49, null], "600 K": [0.48, 0.48, 0.5, null], "900 K": [0.5, 0.5, 0.52, null]}, "seebeck_mass_in_electron_masses": {"300 K": [0.45, 0.45, 0.46, null], "600 K": [0.45, 0.46, 0.46, null], "900 K": [0.46, 0.46, 0.47, null]}, "highest_power_factor_over_relaxation_time_1e10_W_per_m_K2_s": {"300 K": 2.8, "600 K": 7.6, "900 K": 13}, "doping_at_that_power_factor_per_cm3": {"300 K": 3e+19, "600 K": 7e+19, "900 K": 1e+20}, "seebeck_coefficient_at_that_power_factor_microvolt_per_K": {"300 K": -130, "600 K": -135, "900 K": -139}, "gap_of_these_bands_eV": 5.03}, "ground_state": {"method": "r²SCAN", "program": "dft", "energy_above_hull_meV_per_atom": 24, "magnetic_order": "none"}, "notes_on_the_results": {"notes": ["The bands have a gap of 5.03 eV, against a gap of 5.03 eV without spin–orbit coupling.", "Within 0.3 eV of their bottom, the conduction bands have minima at Γ (one valley).", "A null Seebeck coefficient at one doping is where the Fermi level would lie over 0.5 eV beyond the gap, which wasn't calculated.", "The remaining notes are on the crystal's structure and ground state.", "The crystal lies 24 meV per atom above another structure of this formula, one from the Materials Project in space group R3."]}, "run_times": {"this_property": ["r²SCAN+SOC single point with band energies, 3 runs (13 atoms, 108 k-points): from 13 s (bands at 32 k-points) to 26 s (bands at 81 k-points) on 16 vCPUs (Intel Xeon), summing to 53 s.", "BoltzTraP2, band interpolation and Boltzmann transport (13 atoms, 11 bands, 107 irreducible k-points): 6 s on 4 vCPUs (AMD EPYC).", "BoltzTraP2, band interpolation and search for valleys (13 atoms, 11 bands, 107 irreducible k-points): 3 s on 4 vCPUs (AMD EPYC).", "Together these used 15 vCPU-minutes."]}}